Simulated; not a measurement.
{"formula": "WSi2", "space_group": "P6_222", "property": "point defect", "of": {"defect": "B on Si's site"}, "method": {"name": "r²SCAN supercell at one k-point, searched from several starting structures in PBEsol, corrected for its size, and set against HSE06's band edges", "program": "VASP 6.6.1, with our DFT code for the band edges and the permittivity, and pydefect 0.10.1 for the correction", "known_error": "Twenty-four acceptors' levels were 0.26 eV from measured ones on average, and mostly too deep; formation energies were 0.5 eV off for Schottky and Frenkel pairs, nearly all in halides, and a like calculation of neutral oxygen vacancies was 0.8 eV off."}, "notes": ["Charges from +1 to −1 were calculated, in a supercell of 72 atoms whose images lie 10.3 Å apart. There, at one mean-value k-point, away from Γ, VASP relaxed six defect structures with PBEsol, and then, with r²SCAN, the best at each charge that the defect held. A relaxation stops, often at its first step in the second functional, once it is predicted to gain under 4 meV more in the first or 8 meV in the second, and that gain is counted. One that runs out of steps may have up to 50 meV left. The size correction (after Kumagai and Oba) uses a static permittivity of 48 to 52 by axis.", "Only the nearest neighbours are listed, so longer bonds may be left out.", "The remaining notes are on the crystal's structure and ground state.", "A real form can lie above another if it is made at high pressure or temperature. DFT can also misrank two forms, as r²SCAN puts rutile above anatase, and hcp Co above bcc.", "In an intermetallic compound, boride, carbide or silicide of a transition metal, the gap in r²SCAN can be too wide as well as too narrow."], "values": {"host_band_gap_eV": 0.44, "stable_charges": [0, -1], "transition_levels": [{"charges": "0/-1", "above_valence_band_eV": 0.0, "below_conduction_band_eV": 0.44, "kind": "shallow acceptor"}], "formation_energy_with_fermi_level_at_valence_band_top_eV": {"0": 1.22, "-1": 1.23}, "formation_energy_with_fermi_level_in_mid_gap_eV": 1.01, "growth_for_these_energies": {"favours_the_defect": "most", "chemical_potentials_from_elements_at_0_K_eV": {"B": -0.19, "Si": 0.0}, "in_equilibrium_with": ["solid WB₂ from our own calculations"]}}, "structure": {"cell": {"a": 4.58, "c": 6.609}, "sites": [["W", "3c", 0.5, 0, 0], ["Si", "6i", 0.1636, 0.3272, 0]], "relaxed_in": "r²SCAN", "starting_structure": "a calculated one from the Materials Project"}, "ground_state": {"method": "r²SCAN", "program": "our DFT code", "energy_above_hull_meV_per_atom": 72, "magnetic_order": "none"}, "notes_on_the_results": {"notes": ["Aligned by the mean electrostatic potential, HSE06's valence-band top lies 0.16 eV below r²SCAN's, and its conduction-band bottom 0.13 eV above r²SCAN's, whose gap is 0.15 eV with the supercell's settings. These values leave out spin–orbit coupling, which narrows the ground state's gap by 0.02 eV. Unless it is said below, a deep level stays put while those edges move, so its depth changes by that edge's shift.", "The level (0/−1) is shallow: no deeper state of its hole was found by a search that began in PBEsol, and a hydrogen-like model with a calculated band mass of 0.47 free-electron masses binds it by under 0.01 eV.", "At a charge of −1, it has 5 Si at 2.43 to 2.64 Å and 5 W at 2.50 to 2.66 Å, where Si had 5 Si at 2.56 to 2.67 Å and 5 W at 2.58 to 2.67 Å.", "The remaining notes are on the crystal's structure and ground state.", "The crystal lies 72 meV per atom above another structure of this formula, a measured one (COD 1532195) in space group I4/mmm."]}, "run_times": {"this_property": ["Our DFT code, r²SCAN single point (9 atoms, 100 k-points): 5 s on 4 vCPUs (AMD EPYC).", "Our DFT code, HSE06 single point with band energies (9 atoms, 144 k-points, bands at 3 k-points): 39 s on 16 vCPUs (AMD EPYC).", "Our DFT code, r²SCAN single point with band energies (9 atoms, 245 k-points, bands at 4 k-points): 7 s on 4 vCPUs (AMD EPYC).", "Our DFT code, r²SCAN DFPT Γ-point phonons, permittivity and Born charges with their ground state (9 atoms, 245 k-points, 700-point k-mesh for the density and further k-points of its own for the field's response): 25 s on 16 vCPUs (AMD EPYC).", "pydefect, finite-size charge corrections, 5 runs: 2 to 3 s each on 4 vCPUs, summing to 12 s.", "Its runs, timed or not, include those on the perfect crystal, and any on an element, but not those behind its hull of competing phases."]}}